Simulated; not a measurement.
{"formula": "Rb2MnF6", "space_group": "Fm-3m", "property": "infrared spectrum", "method": {"name": "r²SCAN+U (U = 1.7 eV on Mn), from the harmonic vibrations at Γ and the Born charges, with those charges from Berry phases, and with the electronic permittivity in HSE06", "program": "dft", "known_error": "In our tests of r²SCAN on 200 measured infrared and Raman lines of 41 crystals, half of the frequencies were within 1.6% and nine in ten within 7%, soft ones worst, but no intensity was compared with a measurement; none of those tests was on a magnet."}, "notes": ["In our tests HSE06's electronic permittivity was 5% below the measured one in MnO, and 7 to 25% below PBEsol+U's in four oxides.", "By symmetry, the optical modes are A1g + Eg + 2T2g, seen in Raman spectra alone; 3T1u, seen in infrared spectra alone; and T1g + T2u, seen in neither.", "Only a few kinds of bond are examined in naming a mode's motion, so it may also stretch others.", "The lines are at their harmonic, transverse frequencies. Stability away from Γ wasn't calculated. Intensities are areas, averaged over directions and for a mole of the formula as it's written. A relative one has the largest as 100, and is null where symmetry forbids the line. Only the main shares of the kinetic energy are given.", "The remaining notes are on the crystal's structure and ground state.", "In our tests on five chlorides and bromides, the gap in r²SCAN with a U was up to 1.5 eV too narrow. We have tested no fluoride, whose gap may be several eV too narrow.", "r²SCAN+U can choose the wrong magnetic order, or give one to a crystal that really has none."], "caution": "The crystal's structure or ground state is in some doubt; see the notes after the results.", "structure": {"cell": {"a": 8.472}, "sites": [["Rb", "8c", 0.25, 0.25, 0.25], ["Mn", "4a", 0, 0, 0], ["F", "24e", 0.214, 0, 0]], "relaxed_in": "r²SCAN+U (U = 1.7 eV on Mn)", "starting_structure": "a measured one from the Crystallography Open Database"}, "values": {"infrared_active_lines": 3, "strongest_line_cm-1": 623, "its_intensity_km_per_mol": 1262, "total_intensity_km_per_mol": 1570, "highest_polar_longitudinal_frequency_cm-1": 676, "lines": [{"frequency_cm-1": 80, "symmetry": "T1g", "relative_intensity": null, "raman_active": false, "kinetic_energy": "F 100%", "motion": "turns MnF₆ groups"}, {"frequency_cm-1": 83, "symmetry": "T2g", "relative_intensity": null, "raman_active": true, "kinetic_energy": "Rb 100%"}, {"frequency_cm-1": 100, "symmetry": "T1u", "relative_intensity": 17, "raman_active": false, "kinetic_energy": "Rb 50%, F 34%, Mn 16%"}, {"frequency_cm-1": 224, "symmetry": "T2u", "relative_intensity": null, "raman_active": false, "kinetic_energy": "F 100%", "motion": "bends MnF₆ groups"}, {"frequency_cm-1": 297, "symmetry": "T2g", "relative_intensity": null, "raman_active": true, "kinetic_energy": "F 100%", "motion": "bends MnF₆ groups"}, {"frequency_cm-1": 328, "symmetry": "T1u", "relative_intensity": 8, "raman_active": false, "kinetic_energy": "F 79%, Mn 21%", "motion": "bends MnF₆ groups"}, {"frequency_cm-1": 503, "symmetry": "Eg", "relative_intensity": null, "raman_active": true, "kinetic_energy": "F 100%", "motion": "stretches Mn–F antisymmetrically"}, {"frequency_cm-1": 591, "symmetry": "A1g", "relative_intensity": null, "raman_active": true, "kinetic_energy": "F 100%", "motion": "stretches Mn–F symmetrically"}, {"frequency_cm-1": 623, "symmetry": "T1u", "relative_intensity": 100, "raman_active": false, "kinetic_energy": "F 54%, Mn 46%", "motion": "stretches Mn–F antisymmetrically"}]}, "ground_state": {"method": "r²SCAN+U", "program": "dft", "energy_above_hull_meV_per_atom": 0, "magnetic_order": "ferromagnetic", "kind_of_order_is_decided_in_this_method": false}, "notes_on_the_results": {"notes": ["The Born charges, as means over directions and each element's atoms, are 1.22 for Rb, 3.13 for Mn and −0.93 for F. A line's dipole needn't follow from the mean Born charges, since their principal values run from −1.49 to −0.65 for F. A flat surface's strongest phonon polariton, at which the permittivity is −1, lies at 659 cm⁻¹.", "The remaining notes are on the crystal's structure and ground state.", "The magnetic order is undecided, since the lowest states are too close to rank with confidence.", "The gap depends on the order: in r²SCAN+U and on the same k-points, another state, with opposed spins and no net moment, has a gap that is 0.06 eV wider."]}, "run_times": {"this_property": ["r²SCAN+U finite-difference Γ-point phonons with their ground state (9 atoms, 4×4×4 k-mesh, spin-polarised): 18 s on 16 vCPUs (AMD EPYC).", "r²SCAN+U single point with Berry-phase polarisation, 6 runs (9 atoms, 4×4×4 k-mesh, spin-polarised): 6 to 14 s each on 4 vCPUs (AMD EPYC), summing to 59 s.", "HSE06 single point (9 atoms, 16 k-points, spin-polarised): 7 s on 16 vCPUs (AMD EPYC).", "HSE06 DFPT permittivity and Born charges with their ground state (9 atoms, 16 k-points, further k-points of its own for the field's response, spin-polarised): 61 s on 16 vCPUs (AMD EPYC).", "Together these used 27 vCPU-minutes."]}}